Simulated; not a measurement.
{"series": "GaN with n Mg on cation sites and n Sn on cation sites, in a cell of 48 formula units, stress-free", "what_changes": "the number n", "about": "These values are gathered from the members' own records, and the series may have further members that aren't given here. A pair of members is compared in the methods that have both. The methods disagree on it if two put it in opposite orders, each by more than any stated margin, and it's otherwise too close to tell if one is within that margin. Signs are counted likewise. A percentage is null where the mean size is within the margin. Agreement between methods doesn't show that they're right.", "quantities": [{"quantity": "the rock salt phase's energy over the wurtzite phase's, in meV per formula unit", "methods_and_checks": ["DFT, from structures that the learned potential PET-MAD proposed. Each semilocal functional has its own relaxations, and any other method is a single point on those of r²SCAN+rVV10. Rock salt's cations are always quasi-random. The nearest checks against measurements follow, for r²SCAN+rVV10. The dopant's share past which rock salt is lower than wurtzite, against where it first appears in films: 33% off on 4 values (mark 25%). This missed our marks. It's 49% against 35 to 40% in AlScN, 37% against 58% in ZnMgO, and 19% against 30% in AlCrN."], "members": [{"member": "n = 0 (Ga48N48)", "r²SCAN+rVV10": 891.3, "r²SCAN": 947.1, "PBEsol": 860.5, "LDA": 880.6, "HSE06": 955.1, "RPA@r²SCAN": 882.7}, {"member": "n = 2 (Ga44Mg2Sn2N48)", "r²SCAN+rVV10": 808.0, "r²SCAN": 863.3, "PBEsol": 779.4, "LDA": 796.1, "HSE06": 873.5}, {"member": "n = 4 (Ga40Mg4Sn4N48)", "r²SCAN+rVV10": 709.3, "r²SCAN": 764.2, "PBEsol": 684.2, "LDA": 696.9, "HSE06": 775.7}, {"member": "n = 6 (Ga36Mg6Sn6N48)", "r²SCAN+rVV10": 623.0, "r²SCAN": 677.5, "PBEsol": 600.9, "LDA": 609.7, "HSE06": 690.2}, {"member": "n = 8 (Ga32Mg8Sn8N48)", "r²SCAN+rVV10": 552.4, "r²SCAN": 606.4, "PBEsol": 532.2, "LDA": 538.2, "HSE06": 621.0}, {"member": "n = 12 (Ga24Mg12Sn12N48)", "r²SCAN+rVV10": 392.3, "r²SCAN": 445.4, "PBEsol": 379.6, "LDA": 379.2, "HSE06": 461.4}], "agreement": {"margin": 2.0, "all methods": {"on_each_member's_sign": {"agree": 6, "disagree": 0}, "on_each_pair's_order": {"agree": 15, "disagree": 0}}, "r²SCAN against r²SCAN+rVV10": {"on_each_member's_sign": {"agree": 6, "disagree": 0}, "on_each_pair's_order": {"agree": 15, "disagree": 0}, "mean_difference": 54.6, "mean_absolute_difference_as_percent_of_the_mean_size": 8.2, "mean_absolute_difference_in_changes_between_members_as_percent_of_their_mean_size": 0.5}, "PBEsol against r²SCAN+rVV10": {"on_each_member's_sign": {"agree": 6, "disagree": 0}, "on_each_pair's_order": {"agree": 15, "disagree": 0}, "mean_difference": -23.2, "mean_absolute_difference_as_percent_of_the_mean_size": 3.5, "mean_absolute_difference_in_changes_between_members_as_percent_of_their_mean_size": 3.5}, "LDA against r²SCAN+rVV10": {"on_each_member's_sign": {"agree": 6, "disagree": 0}, "on_each_pair's_order": {"agree": 15, "disagree": 0}, "mean_difference": -12.6, "mean_absolute_difference_as_percent_of_the_mean_size": 1.9, "mean_absolute_difference_in_changes_between_members_as_percent_of_their_mean_size": 0.7}, "HSE06 against r²SCAN+rVV10": {"on_each_member's_sign": {"agree": 6, "disagree": 0}, "on_each_pair's_order": {"agree": 15, "disagree": 0}, "mean_difference": 66.8, "mean_absolute_difference_as_percent_of_the_mean_size": 10.1, "mean_absolute_difference_in_changes_between_members_as_percent_of_their_mean_size": 1.1}}}, {"quantity": "the wurtzite phase's gap, in eV", "methods_and_checks": ["DFT, from structures that the learned potential PET-MAD proposed. Each semilocal functional has its own relaxations, and any other method is a single point on those of r²SCAN+rVV10. The gap counts a defect's level. The nearest checks against measurements follow. The HSE06 gap, against AlScN, AlBN, AlYN and ZnMgO films: 12% off on 13 values (mark 10%); the changes are 39% off; 7 of 8 go the right way. This missed our marks."], "members": [{"member": "n = 0 (Ga48N48)", "r²SCAN+rVV10": 2.37, "r²SCAN": 2.36, "PBEsol": 1.89, "LDA": 2.13, "HSE06": 3.26, "G₀W₀@r²SCAN": 3.6}, {"member": "n = 2 (Ga44Mg2Sn2N48)", "r²SCAN+rVV10": 2.11, "r²SCAN": 2.1, "PBEsol": 1.64, "LDA": 1.85, "HSE06": 2.98}, {"member": "n = 4 (Ga40Mg4Sn4N48)", "r²SCAN+rVV10": 1.67, "r²SCAN": 1.67, "PBEsol": 1.23, "LDA": 1.39, "HSE06": 2.52}, {"member": "n = 6 (Ga36Mg6Sn6N48)", "r²SCAN+rVV10": 1.25, "r²SCAN": 1.25, "PBEsol": 0.83, "LDA": 0.97, "HSE06": 2.09}, {"member": "n = 8 (Ga32Mg8Sn8N48)", "r²SCAN+rVV10": 1.13, "r²SCAN": 1.13, "PBEsol": 0.71, "LDA": 0.84, "HSE06": 1.95}, {"member": "n = 12 (Ga24Mg12Sn12N48)", "r²SCAN+rVV10": 0.85, "r²SCAN": 0.86, "PBEsol": 0.46, "LDA": 0.59, "HSE06": 1.64}], "agreement": {"margin": 0.03, "all methods": {"on_each_member's_sign": {"agree": 6, "disagree": 0}, "on_each_pair's_order": {"agree": 15, "disagree": 0}}, "r²SCAN against r²SCAN+rVV10": {"on_each_member's_sign": {"agree": 6, "disagree": 0}, "on_each_pair's_order": {"agree": 15, "disagree": 0}, "mean_difference": -0.00167, "mean_absolute_difference_as_percent_of_the_mean_size": 0.3, "mean_absolute_difference_in_changes_between_members_as_percent_of_their_mean_size": 1.2}, "PBEsol against r²SCAN+rVV10": {"on_each_member's_sign": {"agree": 6, "disagree": 0}, "on_each_pair's_order": {"agree": 15, "disagree": 0}, "mean_difference": -0.437, "mean_absolute_difference_as_percent_of_the_mean_size": 27.9, "mean_absolute_difference_in_changes_between_members_as_percent_of_their_mean_size": 5.7}, "LDA against r²SCAN+rVV10": {"on_each_member's_sign": {"agree": 6, "disagree": 0}, "on_each_pair's_order": {"agree": 15, "disagree": 0}, "mean_difference": -0.268, "mean_absolute_difference_as_percent_of_the_mean_size": 17.2, "mean_absolute_difference_in_changes_between_members_as_percent_of_their_mean_size": 3.0}, "HSE06 against r²SCAN+rVV10": {"on_each_member's_sign": {"agree": 6, "disagree": 0}, "on_each_pair's_order": {"agree": 15, "disagree": 0}, "mean_difference": 0.843, "mean_absolute_difference_as_percent_of_the_mean_size": 53.9, "mean_absolute_difference_in_changes_between_members_as_percent_of_their_mean_size": 6.0}}}, {"quantity": "the barrier to uniform reversal by the layered hexagonal structure, in meV per formula unit", "methods_and_checks": ["DFT, from structures that the learned potential PET-MAD proposed. Each semilocal functional has its own relaxations, and any other method is a single point on those of r²SCAN+rVV10. A barrier is its top over the starting state, so it leaves out the larger climb from any lower structure on the way. Barriers have no measured values. The nearest checks against measurements follow, for r²SCAN+rVV10. The steepest slope of a uniform reversal's energy against its polarisation, in stress-free cells, against alloy films' coercive fields: 4.0 times as large on 9 values (mark 50%). This missed our marks. In clamped AlScN it's 6 times. Films switch by nuclei and moving walls. That slope's relative changes, against those of coercive fields: the changes are 39% off; 12 of 14 go the right way. This met our marks."], "members": [{"member": "n = 0 (Ga48N48)", "r²SCAN+rVV10": 490.2, "r²SCAN": 495.4, "PBEsol": 468.1, "LDA": 487.0, "HSE06": 489.7, "RPA@r²SCAN": 488.3}, {"member": "n = 2 (Ga44Mg2Sn2N48)", "r²SCAN+rVV10": 450.3, "r²SCAN": 456.3, "PBEsol": 430.4, "LDA": 447.0, "HSE06": 452.1}, {"member": "n = 4 (Ga40Mg4Sn4N48)", "r²SCAN+rVV10": 400.8, "r²SCAN": 407.7, "PBEsol": 383.8, "LDA": 397.4, "HSE06": 404.4}, {"member": "n = 6 (Ga36Mg6Sn6N48)", "r²SCAN+rVV10": 366.6, "r²SCAN": 374.6, "PBEsol": 350.9, "LDA": 362.7, "HSE06": 372.6}, {"member": "n = 8 (Ga32Mg8Sn8N48)", "r²SCAN+rVV10": 344.1, "r²SCAN": 352.8, "PBEsol": 329.4, "LDA": 339.7, "HSE06": 352.5}, {"member": "n = 12 (Ga24Mg12Sn12N48)", "r²SCAN+rVV10": 281.0, "r²SCAN": 290.4, "PBEsol": 268.9, "LDA": 276.0, "HSE06": 292.8}], "agreement": {"margin": 2.0, "all methods": {"on_each_member's_sign": {"agree": 6, "disagree": 0}, "on_each_pair's_order": {"agree": 15, "disagree": 0}}, "r²SCAN against r²SCAN+rVV10": {"on_each_member's_sign": {"agree": 6, "disagree": 0}, "on_each_pair's_order": {"agree": 15, "disagree": 0}, "mean_difference": 7.37, "mean_absolute_difference_as_percent_of_the_mean_size": 1.9, "mean_absolute_difference_in_changes_between_members_as_percent_of_their_mean_size": 2.2}, "PBEsol against r²SCAN+rVV10": {"on_each_member's_sign": {"agree": 6, "disagree": 0}, "on_each_pair's_order": {"agree": 15, "disagree": 0}, "mean_difference": -16.9, "mean_absolute_difference_as_percent_of_the_mean_size": 4.4, "mean_absolute_difference_in_changes_between_members_as_percent_of_their_mean_size": 4.8}, "LDA against r²SCAN+rVV10": {"on_each_member's_sign": {"agree": 6, "disagree": 0}, "on_each_pair's_order": {"agree": 15, "disagree": 0}, "mean_difference": -3.87, "mean_absolute_difference_as_percent_of_the_mean_size": 1.0, "mean_absolute_difference_in_changes_between_members_as_percent_of_their_mean_size": 0.9}, "HSE06 against r²SCAN+rVV10": {"on_each_member's_sign": {"agree": 6, "disagree": 0}, "on_each_pair's_order": {"agree": 15, "disagree": 0}, "mean_difference": 5.18, "mean_absolute_difference_as_percent_of_the_mean_size": 1.4, "mean_absolute_difference_in_changes_between_members_as_percent_of_their_mean_size": 6.0}}}, {"quantity": "the barrier on the lowest free path found, in meV per formula unit", "methods_and_checks": ["DFT, from structures that the learned potential PET-MAD proposed. Each semilocal functional has its own relaxations, and any other method is a single point on those of r²SCAN+rVV10. A barrier is its top over the starting state, so it leaves out the larger climb from any lower structure on the way. On a free path the rows of atoms needn't reverse in step, so its barrier depends on the cell's size. The main method is r²SCAN+rVV10. The other methods have only the saddle that is highest in the main one. Barriers have no measured values. The nearest checks against measurements follow, for r²SCAN+rVV10. The steepest slope of a uniform reversal's energy against its polarisation, in stress-free cells, against alloy films' coercive fields: 4.0 times as large on 9 values (mark 50%). This missed our marks. In clamped AlScN it's 6 times. Films switch by nuclei and moving walls. That slope's relative changes, against those of coercive fields: the changes are 39% off; 12 of 14 go the right way. This met our marks."]}, {"quantity": "the polarisation that reverses by the layered hexagonal structure, in μC/cm²", "methods_and_checks": ["DFT, from structures that the learned potential PET-MAD proposed. Each semilocal functional has its own relaxations, and any other method is a single point on those of r²SCAN+rVV10. The nearest checks against measurements follow, for r²SCAN+rVV10. The polarisation, against the remanent one of AlScN, AlBN, AlYN, AlGdN, GaScN and ZnMgO films: 7% off on 15 values (mark 10%); the changes are 37% off; 6 of 6 go the right way. This met our marks."], "members": [{"member": "n = 0 (Ga48N48)", "r²SCAN+rVV10": 134.2, "r²SCAN": 133.5, "PBEsol": 133.7, "LDA": 136.6}, {"member": "n = 2 (Ga44Mg2Sn2N48)", "r²SCAN+rVV10": 132.1, "r²SCAN": 131.5, "PBEsol": 131.7, "LDA": 134.5}, {"member": "n = 4 (Ga40Mg4Sn4N48)", "r²SCAN+rVV10": 129.7, "r²SCAN": 129.1, "PBEsol": 129.3, "LDA": 132.0}, {"member": "n = 6 (Ga36Mg6Sn6N48)", "r²SCAN+rVV10": 127.6, "r²SCAN": 127.0, "PBEsol": 127.2, "LDA": 129.8}, {"member": "n = 8 (Ga32Mg8Sn8N48)", "r²SCAN+rVV10": 126.2, "r²SCAN": 125.6, "PBEsol": 125.8, "LDA": 128.4}, {"member": "n = 12 (Ga24Mg12Sn12N48)", "r²SCAN+rVV10": 121.5, "r²SCAN": 121.0, "PBEsol": 121.1, "LDA": 123.5}], "agreement": {"margin": 0.3, "all methods": {"on_each_member's_sign": {"agree": 6, "disagree": 0}, "on_each_pair's_order": {"agree": 15, "disagree": 0}}, "r²SCAN against r²SCAN+rVV10": {"on_each_member's_sign": {"agree": 6, "disagree": 0}, "on_each_pair's_order": {"agree": 15, "disagree": 0}, "mean_difference": -0.6, "mean_absolute_difference_as_percent_of_the_mean_size": 0.5, "mean_absolute_difference_in_changes_between_members_as_percent_of_their_mean_size": 1.2}, "PBEsol against r²SCAN+rVV10": {"on_each_member's_sign": {"agree": 6, "disagree": 0}, "on_each_pair's_order": {"agree": 15, "disagree": 0}, "mean_difference": -0.417, "mean_absolute_difference_as_percent_of_the_mean_size": 0.3, "mean_absolute_difference_in_changes_between_members_as_percent_of_their_mean_size": 0.6}, "LDA against r²SCAN+rVV10": {"on_each_member's_sign": {"agree": 6, "disagree": 0}, "on_each_pair's_order": {"agree": 15, "disagree": 0}, "mean_difference": 2.25, "mean_absolute_difference_as_percent_of_the_mean_size": 1.8, "mean_absolute_difference_in_changes_between_members_as_percent_of_their_mean_size": 3.2}}}]}